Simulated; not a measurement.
{"formula": "CdSnP2", "space_group": "I-42d", "property": "the electronic and static permittivities, Born charges and optical vibrations at Γ", "method": {"name": "the dielectric response, starting from the crystal as relaxed in PBE+D3", "program": "our DFT code", "run_in": "PBE+D3", "as_run": ["Our DFT code calculated the response to a field and the vibrations at Γ by perturbation theory in PBE+D3, for the relaxed crystal. The k-mesh may be coarse for the vibrations. It wasn't refined further, since a small error in their forces would change the static permittivity by under 4%."], "by_quantity": ["birefringence: PBE+D3, of the electrons alone, at long wavelengths; in size", "refractive index: PBE+D3, of the electrons alone, at long wavelengths"], "in_general": "Perturbation theory gives the electronic permittivity and, except in most magnets, the Born charges. Where it can't take the ground state's functional, another stands in. Harmonic vibrations give the ions' part. Against measurements, r²SCAN's electronic permittivity was typically 5% off (HSE06's 2%), at worst 31% high or 66% low, and the top frequency 3%. Across 120 crystals, r²SCAN's static permittivity was typically 4% off below 20, and 21% above. Our DFT code gives the electrons' response and force constants. A repeat uses VASP. Our own scripts take slopes where runs give only forces or Berry phases, impose symmetry and sum rules, find the modes, and apply Gonze and Lee's formulas.", "caveats": ["In our tests r²SCAN's ε∞ was 7% above measurement in GaAs, but 29% in Cu₂O, whose band edge has d states."]}, "caution": "Some of these results are doubtful; see the notes after them.", "values": {"electronic_permittivity": 12.65, "static_permittivity": 15.3, "refractive_index": 3.557, "birefringence": 0.077, "lowest_optical_vibration_at_Γ_in_cm⁻¹": 54, "highest_vibration_at_Γ_without_the_longitudinal_shift_in_cm⁻¹": 343, "highest_vibration_at_Γ_with_the_longitudinal_shift_in_cm⁻¹": 351}, "structure": {"cell": {"a": 5.906, "c": 11.567}, "sites": [["Cd", "4a", 0, 0, 0], ["Sn", "4b", 0, 0, 0.5], ["P", "8d", 0.2551, 0.25, 0.125]], "relaxed_in": "PBE+D3", "starting_structure": "a calculated one from the Materials Project"}, "notes_on_the_results": {"notes": ["Our DFT code calculated the response to a field and the vibrations at Γ by perturbation theory in PBE+D3, for the relaxed crystal. The k-mesh may be coarse for the vibrations. It wasn't refined further, since a small error in their forces would change the static permittivity by under 4%.", "Electronic permittivity ε∞, with the ions held: 12.47 in the plane of a and b and 13.02 along c, with a mean of 12.65. Well below the gap and above the vibrations, the mean gives a refractive index of 3.557, and the birefringence is 0.077, with the higher index for a field along c. In PBE+D3, whose gaps are usually too narrow, the least direct gap is only 0.42 eV, so the index and the figures that follow from it may be too large. In our tests r²SCAN's ε∞ was 7% above measurement in GaAs, but 29% in Cu₂O, whose band edge has d states.", "Born charges in e, as means over directions: Cd +2.03, Sn +2.66, P −2.34 (principal values −2.62, −2.23 and −2.18).", "Static permittivity, with the ions free and the cell held: 15.1 in the plane of a and b and 15.7 along c, with a mean of 15.3. Of the 2.66 that the ions add to the mean, 0.76 comes from the vibration at 308 cm⁻¹ (kinetic energy 79% P and 17% Sn), 0.74 from that at 277 cm⁻¹ (82% P and 12% Cd) and 0.69 from that at 280 cm⁻¹ (84% P and 14% Cd). The lowest vibration that adds 0.1 or more is at 146 cm⁻¹ (49% Sn and 48% Cd), and adds 0.12. The polar vibrations' mean frequency, weighted by what each adds and taken over inverse squares, is 275 cm⁻¹. That leaves out those under 146 cm⁻¹, which together add only 0.03.", "Optical vibrations at Γ, without the longitudinal shift, in cm⁻¹: 54* (×2), 71*, 74, 90* (×2), 146* (×2), 172, 277*, 280* (×2), 284, 294, 308* (×2), 320, 331* (×2), 333, 343*. Those marked * are infrared-active. The lowest one's kinetic energy is 70% Cd, 16% Sn and 14% P, and the highest one's 87% P and 12% Sn. With the field that a long polar wave brings, the highest frequency in any direction is 351 cm⁻¹."], "on_the_method": {"caveats": ["In PBE+D3, whose gaps are usually too narrow, the least direct gap is only 0.42 eV, so the index and the figures that follow from it may be too large."]}}, "run_times": {"this_calculation": ["Our DFT code, PBE+D3 DFPT Γ-point phonons, permittivity and Born charges with their ground state (8 atoms, 200 k-points, 6,240-point non-uniform k-mesh for the field's response in a reduced basis): 15 min on 32 vCPUs (Intel Xeon).", "Our DFT code, PBE+D3 DFPT permittivity and Born charges with their ground state (8 atoms, 800 k-points, 11,424-point non-uniform k-mesh for the field's response in a reduced basis): 42 min on 32 vCPUs (Intel Xeon).", "Together these used 30 vCPU-hours."]}}